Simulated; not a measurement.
{"formula": "Sr3CaN2Cl2", "space_group": "Cm", "property": "electric field gradients and quadrupole couplings", "method": {"name": "r²SCAN", "program": "dft", "known_error": "In our tests on 74 crystals, 83 quadrupole couplings of various elements lay typically 10% from the measured ones, and within 25% four times in five, though small ones can be far off."}, "notes": ["The gradients are for atoms at rest. Vzz is the tensor's principal value of largest size. A coupling is the size of eQVzz/h, for the isotope's tabulated quadrupole moment Q (Stone, IAEA, INDC(NDS)-0833, 2021). A site's number counts its element's sites in the structure's order.", "The remaining notes are on the crystal's structure and ground state.", "The gap in r²SCAN is typically 20 to 30% too narrow, by our tests."], "values": {"sites": {"Sr1": {"Vzz_1e21_V_per_m2": 2.09, "asymmetry": 0.19, "isotope": "87Sr", "quadrupole_coupling_size_MHz": 15.4, "highest_NQR_line_MHz": 2.56}, "Sr2": {"Vzz_1e21_V_per_m2": 2.83, "asymmetry": 0.6, "isotope": "87Sr", "quadrupole_coupling_size_MHz": 20.9, "highest_NQR_line_MHz": 3.37}, "Sr3": {"Vzz_1e21_V_per_m2": 2.23, "asymmetry": 0.12, "isotope": "87Sr", "quadrupole_coupling_size_MHz": 16.4, "highest_NQR_line_MHz": 2.74}, "Ca": {"Vzz_1e21_V_per_m2": 2.68, "asymmetry": 0.12, "isotope": "43Ca", "quadrupole_coupling_size_MHz": 2.65, "highest_NQR_line_MHz": 0.566}, "N1": {"Vzz_1e21_V_per_m2": 1.05, "asymmetry": 0.53, "isotope": "14N", "quadrupole_coupling_size_MHz": 0.517, "highest_NQR_line_MHz": 0.457}, "N2": {"Vzz_1e21_V_per_m2": 1.19, "asymmetry": 0.4, "isotope": "14N", "quadrupole_coupling_size_MHz": 0.589, "highest_NQR_line_MHz": 0.501}, "Cl1": {"Vzz_1e21_V_per_m2": 2.04, "asymmetry": 0.31, "Vzz_axis": "along a", "isotope": "35Cl", "quadrupole_coupling_size_MHz": 4.04, "highest_NQR_line_MHz": 2.05}, "Cl2": {"Vzz_1e21_V_per_m2": 2.0, "asymmetry": 0.22, "Vzz_axis": "at 51° to its shortest bond (to Sr)", "isotope": "35Cl", "quadrupole_coupling_size_MHz": 3.96, "highest_NQR_line_MHz": 2.0}}}, "structure": {"cell": {"a": 14.048, "b": 3.827, "c": 6.634, "beta": 98.98}, "sites": [["Sr", "2a", 0, 0, 0], ["Sr", "2a", 0.1959, 0, 0.7326], ["Sr", "2a", 0.5031, 0, 0.4993], ["Ca", "2a", 0.6852, 0, 0.2241], ["N", "2a", 0.1004, 0, 0.3594], ["N", "2a", 0.5983, 0, 0.8719], ["Cl", "2a", 0.3411, 0, 0.123], ["Cl", "2a", 0.846, 0, 0.6058]], "relaxed_in": "r²SCAN", "starting_structure": "a calculated one from the Materials Project"}, "ground_state": {"method": "r²SCAN", "program": "dft", "energy_above_hull_meV_per_atom": 13, "magnetic_order": "none"}, "notes_on_the_results": {"notes": ["By Löwdin's projections, Cl1's p orbital along the axis of Vzz holds 1.80 electrons, and the two across it 1.84 each on average; Cl2's p orbital along the axis of Vzz holds 1.79 electrons, and the two across it 1.83 each on average. These counts move charge from anions to cations, so they compare only between sites with like neighbours, and to about 0.03 electron. In our tests an imbalance of under 0.2 electron followed the gradient poorly."]}, "run_times": {"this_property": ["r²SCAN single point with electric field gradients (8 atoms, 240 k-points): 21 s on 4 vCPUs (Intel Xeon).", "r²SCAN single point (8 atoms, 240 k-points): 32 s on 4 vCPUs (Intel Xeon).", "Together these used 3.5 vCPU-minutes."]}}